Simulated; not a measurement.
{"formula": "GdPo", "space_group": "P-6m2", "property": "electric field gradients and quadrupole couplings", "method": {"name": "r²SCAN+rVV10", "program": "dft", "known_error": "In our tests on 74 crystals, none a known magnet or with a U, 83 quadrupole couplings lay typically 10% from the measured ones, but small ones can be far off, and in four salts with nearly degenerate d orbitals Fe's Mössbauer splittings were mostly 1.6 to 3 times too large."}, "notes": ["The gradients are for atoms at rest. Vzz is the tensor's principal value of largest size. A coupling is the size of eQVzz/h, for the isotope's tabulated quadrupole moment Q (Stone, IAEA, INDC(NDS)-0833, 2021).", "Spin–orbit coupling is left out, which can move the gradients at and beside Gd and Po. In our tests it moved some heavy elements' by next to nothing, and Bi's in Bi₂Se₃ by over half.", "The gradient at Gd is less sure than the known error says: in our tests on three metals, Gd's was 0.4 to 1.6 times the measured one.", "We haven't compared a gradient at Po with measurement, so the known error doesn't cover it.", "The gradients are those of the magnetic state, whose order, uneven filling of the orbitals or slight distortion can give a site a gradient or an asymmetry that the structure's symmetry forbids. Where it makes a site's atoms differ, the largest is given. An NQR line leaves out the hyperfine field of that order, which would split it.", "The remaining notes are on the crystal's structure and ground state.", "Two compounds that might be among its lowest competing phases, Gd₈Po₃ (structure by analogy, space group C2/m, with 44 atoms in its primitive cell) and Gd₂Po (structure by analogy, space group Pnma, with 36 atoms in its primitive cell), went uncalculated, so the energy above the hull may be too low.", "Rough estimates, from structures that learned potentials relaxed, put some other structures of this formula higher, and DFT didn't calculate them.", "Nearly all the compounds of Po from which the hull is built are copies of like elements' compounds, so a missing competing phase is likelier than usual."], "caution": "Some of these results are doubtful; see the notes after them.", "values": {"sites": {"Gd": {"Vzz_1e21_V_per_m2": -2.77, "asymmetry": 0.0, "Vzz_axis": "along c", "isotope": "155Gd", "quadrupole_coupling_size_MHz": 85.1, "highest_NQR_line_MHz": 42.5}, "Po": {"Vzz_1e21_V_per_m2": 11.0, "asymmetry": 0.0}}}, "structure": {"cell": {"a": 4.198, "c": 4.215}, "sites": [["Gd", "1a", 0, 0, 0], ["Po", "1d", "1/3", "2/3", 0.5]], "relaxed_in": "r²SCAN+rVV10", "starting_structure": "a guess, made by putting other elements into another crystal's structure, with its cell estimated from like compounds, by learned potentials and a fit to DFT's volumes"}, "ground_state": {"method": "r²SCAN+rVV10", "program": "dft", "energy_above_hull_meV_per_atom": 0, "magnetic_order": "ferromagnetic"}, "notes_on_the_results": {"notes": ["At Po, a coarser mesh of k-points may change the gradient by up to a quarter, or by 0.04 × 10²¹ V/m² where it is small.", "The remaining notes are on the crystal's structure and ground state.", "r²SCAN+rVV10 can choose the wrong magnetic order in a metal."]}, "run_times": {"this_property": ["r²SCAN+rVV10 single point with electric field gradients (2 atoms, 27×27×27 k-mesh, spin-polarised): 2.0 min on 16 vCPUs (Intel Xeon).", "r²SCAN+rVV10 single point with electric field gradients (2 atoms, 7,600 k-points, spin-polarised): 3.4 min on 4 vCPUs (Intel Xeon).", "Together these used 46 vCPU-minutes."]}}